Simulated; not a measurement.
{"material": "monolayer GaSe on WSi₂(110)", "family": "contacts to monolayer semiconductors", "design": {"channel": "GaSe", "contact": "WSi2", "face": null}, "system": "monolayer GaSe on WSi₂(110)", "channel": "GaSe", "contact": "WSi₂", "contact_structure": "C11b", "contact_face": "(110)", "method": "One unstrained sheet on a slab of the contact, relaxed in r²SCAN+rVV10 by our DFT code, with 0.1 eV of Gaussian smearing, from a structure that the learned potential PET-MAD had chosen and relaxed. The free sheet's HSE06 band edges, with spin–orbit shifts from r²SCAN in VASP, are placed by the electrostatic potential at the sheet's innermost atoms. The values are the cells' weighted mean.", "check_against_measurements": {"summary": "Against published spectra of 18 monolayers on clean conductors (such as those of Bruix et al.), hole barriers were 0.20 eV off (root mean square, and 0.64 at worst), and the change from one channel to another 0.13 eV off, while three monolayer transistors' electron barriers (Xing et al. and Liu et al.) were 0.16 to 0.63 eV under the calculated ones. The change from one contact to another is much less sure: in those spectra it was 0.23 eV off, no better than predicting no change (0.20), and in devices, mostly of thicker flakes that were calculated as one sheet, it was 0.34 eV off against 0.42, a gain that rests on one laboratory's series, with only 5 of 14 large calculated changes measured at half their size or more. One more measured contact gave no result, as its relaxation didn't settle. A later comparison, with one spectrum each of MoSSe, WSSe, PtTe₂, phosphorene, arsenene and PbI₂ (such as that of Sakano et al.), was worse: their hole barriers were 0.38 eV off (0.73 for phosphorene), and a change of channel 0.41 eV, against 0.73 for predicting none. Beyond those, only the dichalcogenides of Mo and W, PtSe₂, InSe and GaSe were compared. The other properties, the metallic compounds and most of the other contacts weren't.", "properties": {"electron barrier": {"bar": "missed, with an error of 0.23 eV in a change of contact in spectra, against 0.20 for predicting no change, though it met the bar in devices and, over all the spectra, for a change of channel", "least_change_taken_as_resolved": "0.45 eV"}, "hole barrier": {"bar": "missed, with an error of 0.23 eV in a change of contact in spectra, against 0.20 for predicting no change, though it met the bar in devices and, over all the spectra, for a change of channel", "least_change_taken_as_resolved": "0.45 eV"}}, "failed": {"a barrier's change between two contacts, against spectra": "an error in a change of 0.23 eV, against a bar of 0.40 and 0.20 for predicting no change, though it beat that against devices"}}, "limits": "This is an ideal, clean and static contact to an undoped sheet, unlike a metal that is evaporated straight onto one. The free sheet's edges are moved rigidly, which leaves out the contact's screening of the gap and the mixing of their states. Barriers read from transistors can be far lower. Only pure Fe, Co and Ni have spin, and no charge density wave is looked for, though a contact's free top layer can relax into one. The sheet can shift one thin slab's work function by up to about 0.3 eV.", "caution": "Some of these results are doubtful; see the notes after them.", "definitions": "The electron barrier is the sheet's conduction edge less the Fermi level, and the hole barrier the Fermi level less its valence edge. The spacing is between the two facing planes of atoms. The work of separation parts the two without letting either relax.", "free_sheet": {"structure": "GaSe type", "lattice_A": [3.75, 3.75], "ionisation_energy_eV": 6.312, "electron_affinity_eV": 3.324}, "values": {"electron_barrier_eV": 0.68, "hole_barrier_eV": 2.308, "work_function_of_slab_underside_eV": 4.309, "vacuum_level_change_on_adding_sheet_eV": -0.284, "rigid_work_of_separation_J_per_m2": 0.627, "spacing_between_outer_planes_A": 2.857}, "cells": [{"contact_thickness": "4 planes", "contact_strains": [0.0014, -0.0058], "area_A2": 158.34, "weight": 0.5, "values": {"electron_barrier_eV": 0.697, "hole_barrier_eV": 2.291, "work_function_of_slab_underside_eV": 4.341, "vacuum_level_change_on_adding_sheet_eV": -0.301, "rigid_work_of_separation_J_per_m2": 0.597, "spacing_between_outer_planes_A": 2.878}, "largest_force_eV_per_A": 0.018, "structure_from_learned_potential": {"cell_A": [[-3.75, 12.991, 0.0], [-9.376, -9.743, 0.0], [0.0, 0.0, 28.532]], "symbols": ["Ga", "Ga", "Se", "Se", "Ga", "Ga", "Se", "Se", "Ga", "Ga", "Se", "Se", "Ga", "Ga", "Se", "Se", "Ga", "Ga", "Se", "Se", "Ga", "Ga", "Se", "Se", "Ga", "Ga", "Se", "Se", "Ga", "Ga", "Se", "Se", "Ga", "Ga", "Se", "Se", "Ga", "Ga", "Se", "Se", "Ga", "Ga", "Se", "Se", "Ga", "Ga", "Se", "Se", "Ga", "Ga", "Se", "Se", "W", "W", "W", "W", "W", "W", "W", "W", "W", "Si", "Si", "Si", "Si", "Si", "Si", "Si", "Si", "Si", "Si", "Si", "Si", "Si", "Si", "Si", "Si", "Si", "Si", "W", "W", "W", "W", "W", "W", "W", "W", "W", "Si", "Si", "Si", "Si", "Si", "Si", "Si", "Si", "Si", "Si", "Si", "Si", "Si", "Si", "Si", "Si", "Si", "Si", "W", "W", "W", "W", "W", "W", "W", "W", "W", "Si", "Si", "Si", "Si", "Si", "Si", "Si", "Si", "Si", "Si", "Si", "Si", "Si", "Si", "Si", "Si", "Si", "Si", "W", "W", "W", "W", "W", "W", "W", "W", "W", "Si", "Si", "Si", "Si", "Si", "Si", "Si", "Si", "Si", "Si", "Si", "Si", "Si", "Si", "Si", "Si", "Si", "Si"], "positions_A": [[-7.506, -6.509, 20.37], [-7.553, -6.44, 17.95], [-7.49, -4.321, 21.483], [-7.477, -4.305, 16.781], [-9.396, -3.285, 20.312], [-9.387, -3.321, 17.872], [-9.354, -1.103, 21.476], [-9.312, -1.128, 16.774], [-11.241, 0.006, 20.363], [-11.132, 0.008, 17.944], [-11.175, 2.187, 21.527], [-11.349, 2.177, 16.819], [-5.575, -3.27, 20.329], [-5.544, -3.271, 17.888], [-5.641, -1.091, 21.482], [-5.651, -1.134, 16.788], [-7.506, 0.039, 20.316], [-7.515, 0.035, 17.874], [-7.488, 2.245, 21.376], [-7.829, 2.154, 16.439], [-9.386, 3.332, 20.228], [-9.485, 3.431, 17.736], [-9.287, 5.473, 21.414], [-9.507, 5.684, 16.438], [-3.739, -0.006, 20.375], [-3.786, -0.093, 17.957], [-3.844, 2.205, 21.419], [-3.932, 1.88, 16.431], [-5.661, 3.176, 20.008], [-5.774, 3.142, 17.497], [-5.618, 5.413, 21.035], [-5.615, 5.412, 16.397], [-7.535, 6.569, 20.014], [-7.505, 6.673, 17.501], [-7.423, 8.61, 21.393], [-7.306, 8.943, 16.438], [0.007, -0.002, 20.485], [0.005, 0.002, 18.097], [-0.053, 2.209, 21.532], [0.033, 2.071, 16.818], [-1.94, 3.185, 20.23], [-1.995, 3.044, 17.737], [-1.941, 5.375, 21.374], [-1.707, 5.113, 16.435], [-3.659, 6.498, 20.011], [-3.575, 6.419, 17.499], [-3.724, 8.557, 21.419], [-3.408, 8.65, 16.437], [-5.534, 9.708, 20.235], [-5.38, 9.744, 17.742], [-5.631, 11.836, 21.53], [-5.561, 11.991, 16.831], [-2.56, 8.669, 13.81], [-5.626, 5.411, 13.807], [-1.261, 4.389, 13.812], [-8.694, 2.15, 13.811], [-4.329, 1.132, 13.816], [-0.005, -0.003, 13.732], [-7.496, -2.164, 13.736], [-3.168, -3.297, 13.818], [-6.233, -6.558, 13.808], [-4.426, 10.505, 13.844], [-7.539, 7.184, 13.775], [-3.151, 6.184, 13.793], [-10.664, 3.927, 13.829], [-6.218, 2.901, 13.77], [-1.827, 1.852, 13.828], [-9.413, -0.346, 13.871], [-5.004, -1.418, 13.858], [-8.139, -4.674, 13.874], [-2.497, -0.746, 13.858], [-5.668, -4.017, 13.836], [-5.031, 7.924, 13.804], [-8.731, -7.226, 13.868], [-8.097, 4.635, 13.829], [-3.709, 3.646, 13.804], [-11.216, 1.425, 13.879], [-6.822, 0.324, 13.845], [-9.964, -2.842, 13.834], [-10.313, 0.541, 11.552], [-4.063, 7.037, 11.552], [-9.063, -3.789, 11.552], [-7.188, 3.789, 11.552], [-2.813, 2.706, 11.552], [-7.813, -8.12, 11.552], [-5.938, -0.541, 11.552], [-1.563, -1.624, 11.552], [-8.438, 8.12, 11.552], [-12.196, 2.353, 11.588], [-5.946, 8.849, 11.588], [-10.946, -1.977, 11.588], [-9.071, 5.601, 11.588], [-4.696, 4.519, 11.588], [-9.696, -6.307, 11.588], [-7.821, 1.271, 11.588], [-3.446, 0.188, 11.588], [-6.571, -3.06, 11.588], [-0.93, 0.894, 11.588], [-4.055, -2.353, 11.588], [-3.43, 9.555, 11.588], [-7.18, -5.601, 11.588], [-6.555, 6.307, 11.588], [-2.18, 5.225, 11.588], [-9.68, 3.06, 11.588], [-5.305, 1.977, 11.588], [-8.43, -1.271, 11.588], [-8.751, 2.165, 9.354], [-2.5, 8.661, 9.354], [-7.5, -2.165, 9.354], [-5.625, 5.413, 9.354], [-1.25, 4.33, 9.354], [-6.25, -6.496, 9.354], [-4.375, 1.083, 9.354], [0.0, 0.0, 9.354], [-3.125, -3.248, 9.354], [-10.634, 3.977, 9.287], [-4.383, 10.473, 9.287], [-9.384, -0.353, 9.287], [-7.508, 7.225, 9.287], [-3.133, 6.142, 9.287], [-8.134, -4.684, 9.287], [-6.258, 2.895, 9.287], [-1.883, 1.812, 9.287], [-5.008, -1.436, 9.287], [-8.742, -7.225, 9.287], [-2.492, -0.73, 9.287], [-11.243, 1.436, 9.287], [-5.617, -3.977, 9.287], [-4.992, 7.931, 9.287], [-9.993, -2.895, 9.287], [-8.118, 4.684, 9.287], [-3.742, 3.601, 9.287], [-6.867, 0.353, 9.287], [-7.188, 3.789, 7.148], [-10.313, 0.541, 7.148], [-5.938, -0.541, 7.148], [-4.063, 7.037, 7.148], [-9.063, -3.789, 7.148], [-4.688, -4.872, 7.148], [-2.813, 2.706, 7.148], [-7.813, -8.12, 7.148], [-1.563, -1.624, 7.148], [-9.071, 5.601, 7.0], [-12.196, 2.353, 7.0], [-7.821, 1.271, 7.0], [-5.946, 8.849, 7.0], [-10.946, -1.977, 7.0], [-6.571, -3.06, 7.0], [-4.696, 4.519, 7.0], [-9.696, -6.307, 7.0], [-3.446, 0.188, 7.0], [-7.18, -5.601, 7.0], [-0.93, 0.894, 7.0], [-9.68, 3.06, 7.0], [-4.055, -2.353, 7.0], [-3.43, 9.555, 7.0], [-8.43, -1.271, 7.0], [-6.555, 6.307, 7.0], [-2.18, 5.225, 7.0], [-5.305, 1.977, 7.0]]}, "structure_after_dft": {"cell_A": [[-3.75, 12.991, 0.0], [-9.376, -9.743, 0.0], [0.0, 0.0, 28.532]], "symbols": ["Ga", "Ga", "Se", "Se", "Ga", "Ga", "Se", "Se", "Ga", "Ga", "Se", "Se", "Ga", "Ga", "Se", "Se", "Ga", "Ga", "Se", "Se", "Ga", "Ga", "Se", "Se", "Ga", "Ga", "Se", "Se", "Ga", "Ga", "Se", "Se", "Ga", "Ga", "Se", "Se", "Ga", "Ga", "Se", "Se", "Ga", "Ga", "Se", "Se", "Ga", "Ga", "Se", "Se", "Ga", "Ga", "Se", "Se", "W", "W", "W", "W", "W", "W", "W", "W", "W", "Si", "Si", "Si", "Si", "Si", "Si", "Si", "Si", "Si", "Si", "Si", "Si", "Si", "Si", "Si", "Si", "Si", "Si", "W", "W", "W", "W", "W", "W", "W", "W", "W", "Si", "Si", "Si", "Si", "Si", "Si", "Si", "Si", "Si", "Si", "Si", "Si", "Si", "Si", "Si", "Si", "Si", "Si", "W", "W", "W", "W", "W", "W", "W", "W", "W", "Si", "Si", "Si", "Si", "Si", "Si", "Si", "Si", "Si", "Si", "Si", "Si", "Si", "Si", "Si", "Si", "Si", "Si", "W", "W", "W", "W", "W", "W", "W", "W", "W", "Si", "Si", "Si", "Si", "Si", "Si", "Si", "Si", "Si", "Si", "Si", "Si", "Si", "Si", "Si", "Si", "Si", "Si"], "positions_A": [[-7.494, -6.499, 20.396], [-7.517, -6.454, 17.985], [-7.487, -4.327, 21.523], [-7.445, -4.314, 16.825], [-9.373, -3.276, 20.34], [-9.369, -3.314, 17.909], [-9.345, -1.112, 21.518], [-9.328, -1.123, 16.802], [-11.206, 0.003, 20.387], [-11.165, 0.012, 17.97], [-11.162, 2.187, 21.533], [-11.341, 2.173, 16.826], [-5.567, -3.278, 20.392], [-5.526, -3.26, 17.963], [-5.633, -1.115, 21.566], [-5.618, -1.111, 16.879], [-7.477, 0.001, 20.373], [-7.527, 0.014, 17.946], [-7.488, 2.224, 21.399], [-7.749, 2.113, 16.541], [-9.371, 3.309, 20.246], [-9.451, 3.378, 17.785], [-9.27, 5.463, 21.405], [-9.469, 5.617, 16.538], [-3.74, -0.008, 20.479], [-3.793, -0.03, 18.076], [-3.834, 2.215, 21.491], [-3.899, 1.92, 16.534], [-5.645, 3.19, 20.093], [-5.742, 3.179, 17.607], [-5.605, 5.413, 21.139], [-5.61, 5.411, 16.456], [-7.489, 6.567, 20.072], [-7.477, 6.648, 17.585], [-7.401, 8.612, 21.43], [-7.328, 8.925, 16.517], [0.02, 0.0, 20.5], [0.01, 0.017, 18.107], [-0.046, 2.212, 21.532], [0.023, 2.113, 16.862], [-1.95, 3.182, 20.27], [-1.998, 3.097, 17.806], [-1.922, 5.376, 21.38], [-1.73, 5.184, 16.536], [-3.675, 6.484, 20.064], [-3.632, 6.448, 17.583], [-3.7, 8.559, 21.424], [-3.482, 8.679, 16.534], [-5.524, 9.726, 20.288], [-5.437, 9.77, 17.83], [-5.599, 11.841, 21.576], [-5.605, 12.018, 16.912], [-2.551, 8.673, 13.764], [-5.624, 5.412, 13.775], [-1.262, 4.379, 13.764], [-8.704, 2.146, 13.761], [-4.334, 1.126, 13.777], [0.005, 0.001, 13.687], [-7.506, -2.167, 13.692], [-3.166, -3.288, 13.78], [-6.235, -6.546, 13.756], [-4.432, 10.514, 13.833], [-7.546, 7.198, 13.773], [-3.156, 6.188, 13.796], [-10.662, 3.944, 13.81], [-6.236, 2.901, 13.772], [-1.84, 1.862, 13.812], [-9.428, -0.341, 13.865], [-5.029, -1.411, 13.852], [-8.158, -4.656, 13.852], [-2.472, -0.752, 13.848], [-5.66, -4.028, 13.813], [-5.019, 7.922, 13.782], [-8.716, -7.251, 13.849], [-8.094, 4.63, 13.805], [-3.702, 3.629, 13.78], [-11.2, 1.42, 13.865], [-6.82, 0.311, 13.83], [-9.964, -2.858, 13.81], [-10.313, 0.541, 11.54], [-4.063, 7.037, 11.54], [-9.063, -3.789, 11.54], [-7.188, 3.789, 11.54], [-2.813, 2.706, 11.54], [-7.813, -8.12, 11.54], [-5.938, -0.541, 11.54], [-1.563, -1.624, 11.54], [-8.438, 8.12, 11.54], [-12.196, 2.353, 11.564], [-5.946, 8.849, 11.564], [-10.946, -1.977, 11.564], [-9.071, 5.601, 11.564], [-4.696, 4.519, 11.564], [-9.696, -6.307, 11.564], [-7.821, 1.271, 11.564], [-3.446, 0.188, 11.564], [-6.571, -3.06, 11.564], [-0.93, 0.894, 11.564], [-4.055, -2.353, 11.564], [-3.43, 9.555, 11.564], [-7.18, -5.601, 11.564], [-6.555, 6.307, 11.564], [-2.18, 5.225, 11.564], [-9.68, 3.06, 11.564], [-5.305, 1.977, 11.564], [-8.43, -1.271, 11.564], [-8.751, 2.165, 9.301], [-2.5, 8.661, 9.301], [-7.5, -2.165, 9.301], [-5.625, 5.413, 9.301], [-1.25, 4.33, 9.301], [-6.25, -6.496, 9.301], [-4.375, 1.083, 9.301], [0.0, 0.0, 9.301], [-3.125, -3.248, 9.301], [-10.634, 3.977, 9.266], [-4.383, 10.473, 9.266], [-9.384, -0.353, 9.266], [-7.508, 7.225, 9.266], [-3.133, 6.142, 9.266], [-8.134, -4.684, 9.266], [-6.258, 2.895, 9.266], [-1.883, 1.812, 9.266], [-5.008, -1.436, 9.266], [-8.742, -7.225, 9.266], [-2.492, -0.73, 9.266], [-11.243, 1.436, 9.266], [-5.617, -3.977, 9.266], [-4.992, 7.931, 9.266], [-9.993, -2.895, 9.266], [-8.118, 4.684, 9.266], [-3.742, 3.601, 9.266], [-6.867, 0.353, 9.266], [-7.188, 3.789, 7.129], [-10.313, 0.541, 7.129], [-5.938, -0.541, 7.129], [-4.063, 7.037, 7.129], [-9.063, -3.789, 7.129], [-4.688, -4.872, 7.129], [-2.813, 2.706, 7.129], [-7.813, -8.12, 7.129], [-1.563, -1.624, 7.129], [-9.071, 5.601, 6.979], [-12.196, 2.353, 6.979], [-7.821, 1.271, 6.979], [-5.946, 8.849, 6.979], [-10.946, -1.977, 6.979], [-6.571, -3.06, 6.979], [-4.696, 4.519, 6.979], [-9.696, -6.307, 6.979], [-3.446, 0.188, 6.979], [-7.18, -5.601, 6.979], [-0.93, 0.894, 6.979], [-9.68, 3.06, 6.979], [-4.055, -2.353, 6.979], [-3.43, 9.555, 6.979], [-8.43, -1.271, 6.979], [-6.555, 6.307, 6.979], [-2.18, 5.225, 6.979], [-5.305, 1.977, 6.979]]}}, {"contact_thickness": "5 planes", "contact_strains": [0.0014, -0.0058], "area_A2": 158.34, "weight": 0.5, "values": {"electron_barrier_eV": 0.663, "hole_barrier_eV": 2.325, "work_function_of_slab_underside_eV": 4.277, "vacuum_level_change_on_adding_sheet_eV": -0.268, "rigid_work_of_separation_J_per_m2": 0.656, "spacing_between_outer_planes_A": 2.836}, "largest_force_eV_per_A": 0.01, "structure_from_learned_potential": {"cell_A": [[-3.75, 12.991, 0.0], [-9.376, -9.743, 0.0], [0.0, 0.0, 30.81]], "symbols": ["Ga", "Ga", "Se", "Se", "Ga", "Ga", "Se", "Se", "Ga", "Ga", "Se", "Se", "Ga", "Ga", "Se", "Se", "Ga", "Ga", "Se", "Se", "Ga", "Ga", "Se", "Se", "Ga", "Ga", "Se", "Se", "Ga", "Ga", "Se", "Se", "Ga", "Ga", "Se", "Se", "Ga", "Ga", "Se", "Se", "Ga", "Ga", "Se", "Se", "Ga", "Ga", "Se", "Se", "Ga", "Ga", "Se", "Se", "W", "W", "W", "W", "W", "W", "W", "W", "W", "Si", "Si", "Si", "Si", "Si", "Si", "Si", "Si", "Si", "Si", "Si", "Si", "Si", "Si", "Si", "Si", "Si", "Si", "W", "W", "W", "W", "W", "W", "W", "W", "W", "Si", "Si", "Si", "Si", "Si", "Si", "Si", "Si", "Si", "Si", "Si", "Si", "Si", "Si", "Si", "Si", "Si", "Si", "W", "W", "W", "W", "W", "W", "W", "W", "W", "Si", "Si", "Si", "Si", "Si", "Si", "Si", "Si", "Si", "Si", "Si", "Si", "Si", "Si", "Si", "Si", "Si", "Si", "W", "W", "W", "W", "W", "W", "W", "W", "W", "Si", "Si", "Si", "Si", "Si", "Si", "Si", "Si", "Si", "Si", "Si", "Si", "Si", "Si", "Si", "Si", "Si", "Si", "W", "W", "W", "W", "W", "W", "W", "W", "W", "Si", "Si", "Si", "Si", "Si", "Si", "Si", "Si", "Si", "Si", "Si", "Si", "Si", "Si", "Si", "Si", "Si", "Si"], "positions_A": [[-16.901, -5.45, 22.591], [-16.892, -5.485, 20.149], [-16.857, -3.27, 23.757], [-16.817, -3.292, 19.052], [-18.742, -2.159, 22.643], [-18.634, -2.155, 20.224], [-18.676, 0.023, 23.805], [-18.847, 0.013, 19.096], [-20.62, 1.079, 22.76], [-20.621, 1.084, 20.37], [-20.681, 3.29, 23.807], [-20.596, 3.158, 19.099], [-15.009, -2.131, 22.594], [-15.018, -2.134, 20.154], [-14.989, 0.076, 23.65], [-15.325, -0.014, 18.72], [-16.887, 1.168, 22.506], [-16.982, 1.268, 20.014], [-16.788, 3.307, 23.695], [-17.007, 3.52, 18.714], [-18.757, 4.317, 22.65], [-18.802, 4.387, 20.23], [-18.744, 6.506, 23.763], [-18.73, 6.521, 19.061], [-13.16, 1.009, 22.287], [-13.272, 0.978, 19.776], [-13.12, 3.246, 23.317], [-13.117, 3.246, 18.666], [-15.036, 4.401, 22.293], [-15.004, 4.507, 19.78], [-14.926, 6.442, 23.673], [-14.809, 6.777, 18.718], [-16.828, 7.554, 22.61], [-16.796, 7.553, 20.17], [-16.893, 9.733, 23.762], [-16.9, 9.693, 19.072], [-9.443, 1.02, 22.509], [-9.5, 0.882, 20.017], [-9.445, 3.21, 23.653], [-9.212, 2.951, 18.712], [-11.164, 4.331, 22.289], [-11.081, 4.256, 19.776], [-11.226, 6.392, 23.695], [-10.914, 6.491, 18.719], [-13.039, 7.542, 22.518], [-12.885, 7.578, 20.027], [-13.131, 9.67, 23.81], [-13.066, 9.824, 19.114], [-14.99, 10.819, 22.659], [-15.038, 10.736, 20.242], [-15.095, 13.03, 23.7], [-15.18, 12.706, 18.71], [-2.456, 8.708, 16.079], [-5.62, 5.414, 15.999], [-1.291, 4.283, 16.081], [-8.762, 2.222, 16.076], [-4.358, 1.022, 16.072], [-0.001, -0.002, 16.07], [-7.506, -2.167, 15.994], [-3.07, -3.263, 16.074], [-6.308, -6.486, 16.073], [-4.345, 10.479, 16.049], [-7.538, 7.233, 16.151], [-3.131, 6.162, 16.14], [-10.651, 4.022, 16.07], [-6.266, 2.906, 16.155], [-1.915, 1.774, 16.053], [-9.329, -0.313, 16.108], [-5.042, -1.484, 16.109], [-8.177, -4.648, 16.123], [-2.471, -0.779, 16.105], [-5.59, -3.988, 16.159], [-4.946, 7.899, 16.125], [-8.779, -7.232, 16.082], [-8.086, 4.734, 16.113], [-3.792, 3.562, 16.116], [-11.208, 1.479, 16.081], [-6.855, 0.348, 16.15], [-9.995, -2.912, 16.139], [-10.313, 0.541, 13.817], [-4.063, 7.037, 13.817], [-9.063, -3.789, 13.817], [-7.188, 3.789, 13.817], [-2.813, 2.706, 13.817], [-7.813, -8.12, 13.817], [-5.938, -0.541, 13.817], [-1.563, -1.624, 13.817], [-8.438, 8.12, 13.817], [-12.196, 2.353, 13.863], [-5.946, 8.849, 13.863], [-10.946, -1.977, 13.863], [-9.071, 5.601, 13.863], [-4.696, 4.519, 13.863], [-9.696, -6.307, 13.863], [-7.821, 1.271, 13.863], [-3.446, 0.188, 13.863], [-6.571, -3.06, 13.863], [-0.93, 0.894, 13.863], [-4.055, -2.353, 13.863], [-3.43, 9.555, 13.863], [-7.18, -5.601, 13.863], [-6.555, 6.307, 13.863], [-2.18, 5.225, 13.863], [-9.68, 3.06, 13.863], [-5.305, 1.977, 13.863], [-8.43, -1.271, 13.863], [-8.751, 2.165, 11.593], [-2.5, 8.661, 11.593], [-7.5, -2.165, 11.593], [-5.625, 5.413, 11.593], [-1.25, 4.33, 11.593], [-6.25, -6.496, 11.593], [-4.375, 1.083, 11.593], [0.0, 0.0, 11.593], [-3.125, -3.248, 11.593], [-10.634, 3.977, 11.575], [-4.383, 10.473, 11.575], [-9.384, -0.353, 11.575], [-7.508, 7.225, 11.575], [-3.133, 6.142, 11.575], [-8.134, -4.684, 11.575], [-6.258, 2.895, 11.575], [-1.883, 1.812, 11.575], [-5.008, -1.436, 11.575], [-8.742, -7.225, 11.575], [-2.492, -0.73, 11.575], [-11.243, 1.436, 11.575], [-5.617, -3.977, 11.575], [-4.992, 7.931, 11.575], [-9.993, -2.895, 11.575], [-8.118, 4.684, 11.575], [-3.742, 3.601, 11.575], [-6.867, 0.353, 11.575], [-7.188, 3.789, 9.363], [-10.313, 0.541, 9.363], [-5.938, -0.541, 9.363], [-4.063, 7.037, 9.363], [-9.063, -3.789, 9.363], [-4.688, -4.872, 9.363], [-2.813, 2.706, 9.363], [-7.813, -8.12, 9.363], [-1.563, -1.624, 9.363], [-9.071, 5.601, 9.298], [-12.196, 2.353, 9.298], [-7.821, 1.271, 9.298], [-5.946, 8.849, 9.298], [-10.946, -1.977, 9.298], [-6.571, -3.06, 9.298], [-4.696, 4.519, 9.298], [-9.696, -6.307, 9.298], [-3.446, 0.188, 9.298], [-7.18, -5.601, 9.298], [-0.93, 0.894, 9.298], [-9.68, 3.06, 9.298], [-4.055, -2.353, 9.298], [-3.43, 9.555, 9.298], [-8.43, -1.271, 9.298], [-6.555, 6.307, 9.298], [-2.18, 5.225, 9.298], [-5.305, 1.977, 9.298], [-5.625, 5.413, 7.161], [-8.751, 2.165, 7.161], [-4.375, 1.083, 7.161], [-2.5, 8.661, 7.161], [-7.5, -2.165, 7.161], [-3.125, -3.248, 7.161], [-1.25, 4.33, 7.161], [-6.25, -6.496, 7.161], [0.0, 0.0, 7.161], [-7.508, 7.225, 7.0], [-10.634, 3.977, 7.0], [-6.258, 2.895, 7.0], [-4.383, 10.473, 7.0], [-9.384, -0.353, 7.0], [-5.008, -1.436, 7.0], [-3.133, 6.142, 7.0], [-8.134, -4.684, 7.0], [-1.883, 1.812, 7.0], [-5.617, -3.977, 7.0], [-8.742, -7.225, 7.0], [-8.118, 4.684, 7.0], [-2.492, -0.73, 7.0], [-11.243, 1.436, 7.0], [-6.867, 0.353, 7.0], [-4.992, 7.931, 7.0], [-9.993, -2.895, 7.0], [-3.742, 3.601, 7.0]]}, "structure_after_dft": {"cell_A": [[-3.75, 12.991, 0.0], [-9.376, -9.743, 0.0], [0.0, 0.0, 30.81]], "symbols": ["Ga", "Ga", "Se", "Se", "Ga", "Ga", "Se", "Se", "Ga", "Ga", "Se", "Se", "Ga", "Ga", "Se", "Se", "Ga", "Ga", "Se", "Se", "Ga", "Ga", "Se", "Se", "Ga", "Ga", "Se", "Se", "Ga", "Ga", "Se", "Se", "Ga", "Ga", "Se", "Se", "Ga", "Ga", "Se", "Se", "Ga", "Ga", "Se", "Se", "Ga", "Ga", "Se", "Se", "Ga", "Ga", "Se", "Se", "W", "W", "W", "W", "W", "W", "W", "W", "W", "Si", "Si", "Si", "Si", "Si", "Si", "Si", "Si", "Si", "Si", "Si", "Si", "Si", "Si", "Si", "Si", "Si", "Si", "W", "W", "W", "W", "W", "W", "W", "W", "W", "Si", "Si", "Si", "Si", "Si", "Si", "Si", "Si", "Si", "Si", "Si", "Si", "Si", "Si", "Si", "Si", "Si", "Si", "W", "W", "W", "W", "W", "W", "W", "W", "W", "Si", "Si", "Si", "Si", "Si", "Si", "Si", "Si", "Si", "Si", "Si", "Si", "Si", "Si", "Si", "Si", "Si", "Si", "W", "W", "W", "W", "W", "W", "W", "W", "W", "Si", "Si", "Si", "Si", "Si", "Si", "Si", "Si", "Si", "Si", "Si", "Si", "Si", "Si", "Si", "Si", "Si", "Si", "W", "W", "W", "W", "W", "W", "W", "W", "W", "Si", "Si", "Si", "Si", "Si", "Si", "Si", "Si", "Si", "Si", "Si", "Si", "Si", "Si", "Si", "Si", "Si", "Si"], "positions_A": [[-16.882, -5.44, 22.593], [-16.872, -5.482, 20.162], [-16.851, -3.276, 23.768], [-16.826, -3.289, 19.052], [-18.716, -2.163, 22.641], [-18.663, -2.157, 20.224], [-18.67, 0.022, 23.787], [-18.856, 0.003, 19.081], [-20.617, 1.082, 22.761], [-20.62, 1.099, 20.369], [-20.685, 3.293, 23.79], [-20.595, 3.189, 19.116], [-14.986, -2.162, 22.619], [-15.028, -2.149, 20.19], [-15.002, 0.061, 23.642], [-15.278, -0.041, 18.781], [-16.888, 1.151, 22.493], [-16.973, 1.232, 20.027], [-16.778, 3.3, 23.661], [-16.98, 3.48, 18.773], [-18.755, 4.328, 22.657], [-18.774, 4.379, 20.246], [-18.749, 6.501, 23.781], [-18.705, 6.514, 19.074], [-13.162, 1.021, 22.333], [-13.255, 1.002, 19.846], [-13.115, 3.246, 23.373], [-13.114, 3.244, 18.724], [-15.004, 4.405, 22.318], [-14.985, 4.495, 19.83], [-14.91, 6.449, 23.675], [-14.821, 6.772, 18.767], [-16.832, 7.548, 22.644], [-16.782, 7.564, 20.216], [-16.895, 9.713, 23.817], [-16.875, 9.706, 19.121], [-9.458, 1.015, 22.518], [-9.499, 0.911, 20.052], [-9.43, 3.209, 23.632], [-9.22, 2.997, 18.78], [-11.178, 4.318, 22.311], [-11.119, 4.271, 19.827], [-11.209, 6.39, 23.676], [-10.961, 6.498, 18.771], [-13.028, 7.559, 22.532], [-12.921, 7.608, 20.069], [-13.111, 9.671, 23.825], [-13.106, 9.861, 19.163], [-15.002, 10.816, 22.727], [-15.051, 10.789, 20.323], [-15.1, 13.042, 23.731], [-15.165, 12.735, 18.775], [-2.458, 8.706, 16.072], [-5.63, 5.41, 15.985], [-1.293, 4.288, 16.074], [-8.765, 2.218, 16.06], [-4.357, 1.027, 16.054], [0.001, -0.002, 16.065], [-7.496, -2.162, 15.98], [-3.074, -3.269, 16.059], [-6.307, -6.483, 16.061], [-4.354, 10.474, 16.057], [-7.551, 7.233, 16.153], [-3.15, 6.165, 16.143], [-10.654, 4.023, 16.078], [-6.28, 2.919, 16.142], [-1.92, 1.784, 16.061], [-9.335, -0.305, 16.096], [-5.034, -1.474, 16.096], [-8.182, -4.642, 16.115], [-2.473, -0.783, 16.087], [-5.578, -3.991, 16.153], [-4.946, 7.889, 16.113], [-8.776, -7.232, 16.066], [-8.09, 4.723, 16.095], [-3.788, 3.552, 16.097], [-11.204, 1.466, 16.067], [-6.843, 0.331, 16.137], [-9.977, -2.914, 16.138], [-10.313, 0.541, 13.821], [-4.063, 7.037, 13.821], [-9.063, -3.789, 13.821], [-7.188, 3.789, 13.821], [-2.813, 2.706, 13.821], [-7.813, -8.12, 13.821], [-5.938, -0.541, 13.821], [-1.563, -1.624, 13.821], [-8.438, 8.12, 13.821], [-12.196, 2.353, 13.853], [-5.946, 8.849, 13.853], [-10.946, -1.977, 13.853], [-9.071, 5.601, 13.853], [-4.696, 4.519, 13.853], [-9.696, -6.307, 13.853], [-7.821, 1.271, 13.853], [-3.446, 0.188, 13.853], [-6.571, -3.06, 13.853], [-0.93, 0.894, 13.853], [-4.055, -2.353, 13.853], [-3.43, 9.555, 13.853], [-7.18, -5.601, 13.853], [-6.555, 6.307, 13.853], [-2.18, 5.225, 13.853], [-9.68, 3.06, 13.853], [-5.305, 1.977, 13.853], [-8.43, -1.271, 13.853], [-8.751, 2.165, 11.577], [-2.5, 8.661, 11.577], [-7.5, -2.165, 11.577], [-5.625, 5.413, 11.577], [-1.25, 4.33, 11.577], [-6.25, -6.496, 11.577], [-4.375, 1.083, 11.577], [0.0, 0.0, 11.577], [-3.125, -3.248, 11.577], [-10.634, 3.977, 11.566], [-4.383, 10.473, 11.566], [-9.384, -0.353, 11.566], [-7.508, 7.225, 11.566], [-3.133, 6.142, 11.566], [-8.134, -4.684, 11.566], [-6.258, 2.895, 11.566], [-1.883, 1.812, 11.566], [-5.008, -1.436, 11.566], [-8.742, -7.225, 11.566], [-2.492, -0.73, 11.566], [-11.243, 1.436, 11.566], [-5.617, -3.977, 11.566], [-4.992, 7.931, 11.566], [-9.993, -2.895, 11.566], [-8.118, 4.684, 11.566], [-3.742, 3.601, 11.566], [-6.867, 0.353, 11.566], [-7.188, 3.789, 9.326], [-10.313, 0.541, 9.326], [-5.938, -0.541, 9.326], [-4.063, 7.037, 9.326], [-9.063, -3.789, 9.326], [-4.688, -4.872, 9.326], [-2.813, 2.706, 9.326], [-7.813, -8.12, 9.326], [-1.563, -1.624, 9.326], [-9.071, 5.601, 9.286], [-12.196, 2.353, 9.286], [-7.821, 1.271, 9.286], [-5.946, 8.849, 9.286], [-10.946, -1.977, 9.286], [-6.571, -3.06, 9.286], [-4.696, 4.519, 9.286], [-9.696, -6.307, 9.286], [-3.446, 0.188, 9.286], [-7.18, -5.601, 9.286], [-0.93, 0.894, 9.286], [-9.68, 3.06, 9.286], [-4.055, -2.353, 9.286], [-3.43, 9.555, 9.286], [-8.43, -1.271, 9.286], [-6.555, 6.307, 9.286], [-2.18, 5.225, 9.286], [-5.305, 1.977, 9.286], [-5.625, 5.413, 7.15], [-8.751, 2.165, 7.15], [-4.375, 1.083, 7.15], [-2.5, 8.661, 7.15], [-7.5, -2.165, 7.15], [-3.125, -3.248, 7.15], [-1.25, 4.33, 7.15], [-6.25, -6.496, 7.15], [0.0, 0.0, 7.15], [-7.508, 7.225, 7.004], [-10.634, 3.977, 7.004], [-6.258, 2.895, 7.004], [-4.383, 10.473, 7.004], [-9.384, -0.353, 7.004], [-5.008, -1.436, 7.004], [-3.133, 6.142, 7.004], [-8.134, -4.684, 7.004], [-1.883, 1.812, 7.004], [-5.617, -3.977, 7.004], [-8.742, -7.225, 7.004], [-8.118, 4.684, 7.004], [-2.492, -0.73, 7.004], [-11.243, 1.436, 7.004], [-6.867, 0.353, 7.004], [-4.992, 7.931, 7.004], [-9.993, -2.895, 7.004], [-3.742, 3.601, 7.004]]}}], "notes_on_the_results": {"notes": ["some of the sheet's atoms lie about a bond's length from the contact's, so mixed states may lie in its gap"]}, "run_times": ["starting structure from the learned potential PET-MAD, 2 runs (160 to 187 atoms): 106 to 142 s each on 16 vCPUs (Intel Xeon).", "r²SCAN+rVV10 relaxation in our DFT code, 2 runs (160 to 187 atoms): 467 to 675 s each on 60 vCPUs (AMD EPYC).", "r²SCAN+rVV10 single point in our DFT code, 2 runs (160 to 187 atoms): 321 to 439 s each on 60 vCPUs (AMD EPYC, Intel Xeon).", "r²SCAN+rVV10 single points on the whole and its two parts in our DFT code, 2 runs (160 to 187 atoms): 261 to 371 s each on 60 vCPUs (AMD EPYC)."]}